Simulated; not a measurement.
{"formula": "CsHg3Cl7", "space_group": "C2/m", "property": "effective masses", "method": {"name": "r²SCAN+rVV10 without spin–orbit coupling or phonons, as the bare bands' conductivity masses, averaged over each edge's carriers at 300 K", "program": "The DFT code and BoltzTraP2 26.3.1", "known_error": "In our tests against HSE06 with spin–orbit coupling, r²SCAN's mean masses were 8% off for the electrons of 12 semiconductors and 13% off for the holes of nine, which were mostly too light."}, "notes": ["A carrier's mass is the harmonic mean over directions.", "The distance to the next band is the least at one k-point, among the states within 0.1 eV of the edge.", "Spin–orbit coupling on its heavy atoms can change the masses markedly.", "Coordinates of k are in the reciprocal axes of the conventional cell.", "The remaining notes are on the crystal's structure and ground state.", "The gap of a halide in r²SCAN+rVV10 is typically 25 to 35% too narrow, by our tests."], "caution": "The crystal's structure or ground state is in some doubt; see the notes after the results.", "structure": {"cell": {"a": 8.708, "b": 10.61, "c": 6.606, "beta": 93.34}, "sites": [["Cs", "2a", 0, 0, 0], ["Hg", "2b", 0, 0.5, 0], ["Hg", "4h", 0, 0.2649, 0.5], ["Cl", "2c", 0, 0, 0.5], ["Cl", "4i", 0.3507, 0, 0.2828], ["Cl", "8j", 0.1686, 0.2881, 0.231]], "relaxed_in": "r²SCAN+rVV10", "starting_structure": "a calculated one from the Alexandria database"}, "values": {"electron_mass_mₑ": 0.52, "electron_masses_by_direction_mₑ": {"at 14° from [10−1]": 0.32, "along b": 0.64, "at 2° from [101]": 0.89}, "electron_density_of_states_mass_mₑ": 0.55, "effective_density_of_conduction_states_at_300_K_per_cm3": 1e+19, "conduction_bottom_at": "Γ", "distance_to_the_next_conduction_band_eV": 1.24, "hole_mass_mₑ": 2.2, "hole_masses_by_direction_mₑ": {"along b": 1.3, "at 16° from [10−1]": 2.7, "along [101]": 4.6}, "hole_density_of_states_mass_mₑ": 5.7, "effective_density_of_valence_states_at_300_K_per_cm3": 3.4e+20, "valence_top_at": "near k = (0.38, 0.63, −0.13)", "distance_to_the_next_valence_band_eV": 0.0}, "ground_state": {"method": "r²SCAN+rVV10", "program": "dft", "energy_above_hull_meV_per_atom": 22, "magnetic_order": "none"}, "notes_on_the_results": {"notes": ["The remaining notes are on the crystal's structure and ground state.", "The crystal's strongest bonds, judged by their lengths, formed layers before its relaxation, and now form a three-dimensional network."]}, "run_times": {"this_property": ["r²SCAN+rVV10 single point with band energies, 6 runs (11 atoms, 36 k-points): from 6 s (bands at 82 k-points) to 19 s (bands at 320 k-points) on 16 vCPUs, summing to 77 s.", "r²SCAN+rVV10 single point with band energies (11 atoms, 36 k-points, bands at 1 k-point): 9 s on 4 vCPUs (Intel Xeon).", "BoltzTraP2, band interpolation and Boltzmann transport (11 atoms, 6 bands, 647 irreducible k-points): 23 s on 4 vCPUs (Intel Xeon).", "Together these used 23 vCPU-minutes."]}}